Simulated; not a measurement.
{"formula": "Al2W3O12", "space_group": "Pbcn", "property": "relaxed structure and ground state", "method": {"name": "rev-vdW-DF2", "program": "VASP 6.6.1", "in_general": "The crystal is relaxed with density functional theory in VASP, a plane-wave PAW code, using rev-vdW-DF2, a nonlocal van der Waals functional, with spin. DFT starts from a learned potential's guess (PET-MAD or PET-OMat) where that lies near the starting structure, and from the starting structure too where the guess goes far. A few collinear magnetic orders are tried wherever a moment survives, and the relaxation keeps the starting symmetry unless such an order lowers it. All this is at 0 K, for perfectly ordered crystals, without zero-point energy, spin–orbit coupling or a Hubbard U. VASP gives the energies, forces and stresses, and our own optimiser moves the atoms and the cell, with the stress corrected for the finite cutoff."}, "structure": {"cell": {"a": 12.637, "b": 9.122, "c": 9.202}, "sites": [["Al", "8d", 0.1201, 0.2503, 0.0353], ["W", "4c", 0, 0.5238, 0.25], ["W", "8d", 0.1448, 0.1016, 0.3795], ["O", "8d", 0.0199, 0.1798, 0.424], ["O", "8d", 0.0629, 0.3657, 0.8839], ["O", "8d", 0.0975, 0.4092, 0.1673], ["O", "8d", 0.1399, 0.0921, 0.9058], ["O", "8d", 0.1723, 0.1356, 0.192], ["O", "8d", 0.2438, 0.1807, 0.4931]], "relaxed_in": "rev-vdW-DF2", "starting_structure": "a calculated one from the Materials Project", "before_relaxation": {"space_group": "Pbcn", "cell": {"a": 12.608, "b": 9.087, "c": 9.165}, "sites": [["Al", "8d", 0.1197, 0.2502, 0.035], ["W", "4c", 0, 0.524, 0.25], ["W", "8d", 0.1449, 0.1025, 0.3806], ["O", "8d", 0.02, 0.1808, 0.4262], ["O", "8d", 0.0644, 0.365, 0.8827], ["O", "8d", 0.0966, 0.4091, 0.1653], ["O", "8d", 0.14, 0.0914, 0.9075], ["O", "8d", 0.1708, 0.1366, 0.1924], ["O", "8d", 0.2445, 0.1818, 0.4933]]}}, "values": {"volume_Å3_per_atom": 15.6, "density_g_per_cm3": 4.99, "formation_energy_eV_per_atom": -2.521, "band_gap_eV": 4.46, "least_direct_gap_eV": 4.52, "magnetic_order": "none"}, "notes_on_the_results": {"notes": ["Relaxed Al₂W₃O₁₂: space group Pbcn, 68 atoms in the primitive cell, 15.60 Å³ per atom, 4.99 g/cm³", "Neighbours: Al has 6 O at 1.87 to 1.92 Å [AlO₆ octahedron]. W1 and W2 have 4 O at 1.78 to 1.79 Å [WO₄ tetrahedron]. O1, O2, O3, O4, O5 and O6 have 1 W at 1.78 to 1.79 Å and 1 Al at 1.87 to 1.92 Å (W–O–Al 140 to 175°). The shortest Al–W distance is 3.46 Å.", "Formation energy: −2.521 eV per atom, from fcc Al (space group Fm-3m), bcc W (space group Im-3m) and O₂ molecules.", "Magnetism: no moments survive from a start with parallel spins.", "Band gap (rev-vdW-DF2): 4.46 eV, indirect, from Γ to a point near k = (0, 0.42, 0). At their nearest, the two edges' k-points lie 0.29 Å⁻¹ apart. The least direct gap is 4.52 eV, at a point near k = (0, 0.17, 0). Here k is in the reciprocal axes of the conventional cell."]}, "run_times": {"this_calculation": ["The learned potential PET-MAD, first guess at the structure, which DFT may not use (68 atoms): 32 s on 4 vCPUs (AMD EPYC).", "VASP, rev-vdW-DF2 single point, 2 runs (68 atoms): 15 min (24 k-points) and 36 min (4 k-points, spin-polarised, light settings) on 32 vCPUs (AMD EPYC).", "The learned potential PET-OMat, finite-difference Hessian to precondition DFT's relaxation (68 atoms): 24 s on 4 vCPUs (AMD EPYC).", "VASP, rev-vdW-DF2 relaxation (68 atoms, 4 k-points, 6 steps): 33 min on 32 vCPUs (AMD EPYC).", "VASP, rev-vdW-DF2 single point with band energies (68 atoms, 8 k-points, bands at 70 k-points): 47 min on 32 vCPUs (AMD EPYC).", "Together these used 70 vCPU-hours."]}}